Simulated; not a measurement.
{"formula": "Fe2NbSn", "space_group": "Fm-3m", "property": "plasma frequency and Fermi velocity", "method": {"name": "r²SCAN", "program": "The DFT code and BoltzTraP2 26.3.1", "known_error": "In our tests on 28 metals, its plasma frequencies missed the measured ones by 13% in the median and were mostly too high, most of all in the magnets Fe and FeSn, at 1.7 and 2.6 times the measured."}, "notes": ["BoltzTraP2 interpolated the bands from 396 irreducible k-points. The sums over the Fermi surface are at 300 K, without spin–orbit coupling, averaged over magnetic domains. The plasma frequency is Drude's, unscreened. All electrons are taken to have one mean free path λ, which isn't calculated. Correlations that make electrons heavier are left out.", "These are the figures of the magnetic order that is given, and can change much with that order.", "The remaining notes are on the crystal's structure and ground state.", "r²SCAN puts the magnetic metals Cr, Fe and Co too low in energy beside many of their compounds, so one that has been made can seem unstable, most of all where that element is among its competing phases.", "r²SCAN can give a metal moments that are too large, or that the real one lacks, and can choose the wrong order."], "caution": "The crystal's structure or ground state is in some doubt; see the notes after the results.", "values": {"plasma_frequency_eV": 3.61, "rms_fermi_velocity_1e5_m_per_s": 4.39, "resistivity_times_mean_free_path_1e-16_ohm_m2": 17.7}, "structure": {"cell": {"a": 6.205}, "sites": [["Fe", "8c", 0.25, 0.25, 0.25], ["Nb", "4a", 0, 0, 0], ["Sn", "4b", 0.5, 0.5, 0.5]], "relaxed_in": "r²SCAN", "starting_structure": "a calculated one from the Alexandria database"}, "ground_state": {"method": "r²SCAN", "program": "dft", "energy_above_hull_meV_per_atom": 66, "magnetic_order": "antiferromagnetic"}, "notes_on_the_results": {"notes": ["On their own k-mesh, these sums have 0.39 states per eV and atom at the Fermi level.", "The remaining notes are on the crystal's structure and ground state.", "In its magnetic order, a distortion strains the crystal by up to 1.7%, which is averaged out in the structure that is given."]}, "run_times": {"this_property": ["r²SCAN single point with band energies, 5 runs (8 atoms, 720 k-points, spin-polarised): from 13 s (bands at 75 k-points) to 25 s (bands at 320 k-points) on 16 vCPUs (AMD EPYC), summing to 99 s.", "BoltzTraP2, band interpolation and Boltzmann transport, 3 runs (8 atoms, 10 bands): from 5 s (168 irreducible k-points) to 6 s (396 irreducible k-points) on 4 vCPUs, summing to 17 s.", "Together these used 28 vCPU-minutes."]}}